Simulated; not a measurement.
{"formula": "Pd12Zn3In", "space_group": "P4/mmm", "property": "orbital make-up of the electronic states", "method": {"name": "r²SCAN, with Löwdin's projections of the states", "program": "our DFT code", "known_error": "In our tests on 61 crystals, our DFT code and VASP agreed within 0.05 eV on a centre and 1 point on a share nine times in ten, but another choice of orbitals often changes a share by 10 to 60% of itself, and typically moves a centre by 0.1 eV, or by 0.3 for an early metal's d and 0.7 for a metal's p."}, "notes": ["Our DFT code projects the states on free atoms' orbitals, made orthogonal by Löwdin's method, and our own script averages over energy, so counts and shares are approximate.", "A shell's centre is the mean energy of the middle 80% of its filled states, over all its element's atoms, and its marks are the means around their 10% and 90% points. Its count includes its share of the bonds, so a formally empty shell has one too.", "In our tests against measurement (in arXiv:1505.05245 and arXiv:2007.11150), r²SCAN put the d states of Zn and Cd 1.6 to 3.2 eV too high.", "Energies are from the Fermi level, and states are counted down to −12 eV, or −17 for Zn 3d, In 5s and In 5p. A shell may have gaps between its marks, so its centre is a mean and needn't be a level. Weight in a distant band can pull a mark far out, and the centre too.", "Densities of states are of both spins, and are converged to about 5%, except beside narrow peaks and in dips. Those at the Fermi level are averaged over about 0.1 eV, so beside a steep edge they take in its tail.", "The rest of the states lies in shells that aren't named, such as most elements' outer s, or in no orbital, as between the atoms. Most metals' empty p shells aren't projected on, so their neighbours' counts and shares take in part of that weight.", "These states are calculated without spin–orbit coupling, which would split In 5p."], "structure": {"cell": {"a": 3.918, "c": 15.523}, "sites": [["Pd", "1a", 0, 0, 0], ["Pd", "1b", 0, 0, 0.5], ["Pd", "2g", 0, 0, 0.2443], ["Pd", "4i", 0, 0.5, 0.1221], ["Pd", "4i", 0, 0.5, 0.3674], ["Zn", "1c", 0.5, 0.5, 0], ["Zn", "2h", 0.5, 0.5, 0.2451], ["In", "1d", 0.5, 0.5, 0.5]], "relaxed_in": "r²SCAN", "starting_structure": "a calculated one from the Alexandria database"}, "values": {"filled_shells": {"Pd 4d": {"electrons_per_atom": 9.4, "centre_eV": -2.6, "lower_mark_eV": -4.5, "upper_mark_eV": -0.8}, "Zn 3d": {"electrons_per_atom": 10.0, "centre_eV": -7.0, "lower_mark_eV": -7.1, "upper_mark_eV": -6.4}, "In 5s": {"electrons_per_atom": 1.1, "centre_eV": -6.14, "lower_mark_eV": -8.0, "upper_mark_eV": -0.8}, "In 5p": {"electrons_per_atom": 2.0, "centre_eV": -3.63, "lower_mark_eV": -5.8, "upper_mark_eV": -1.0}}, "states_at_the_fermi_level_per_eV_per_atom": 0.95, "mean_states_per_eV_per_atom_in_ranges_from_the_fermi_level": {"−1.5 to 0 eV": 1.37, "−0.3 to 0 eV": 1.06, "0 to 0.3 eV": 0.7, "0 to 1.5 eV": 0.31}, "shares_at_the_fermi_level_percent": {"Pd 4d": 80, "In 5s": 1, "In 5p": 1, "the rest": 17}, "states_at_the_fermi_level_per_eV_per_atom_of_its_element": {"Pd 4d": 1.01, "Zn 3d": 0.019, "In 5s": 0.2, "In 5p": 0.17}}, "ground_state": {"method": "r²SCAN", "program": "our DFT code", "energy_above_hull_meV_per_atom": 50, "magnetic_order": "none"}, "notes_on_the_results": {"notes": ["Within 1.5 eV of the Fermi level the density of states, per eV and atom and averaged over about 0.1 eV, is highest (2.66) at the lower end of that range. Within 1.5 eV of the Fermi level it is lowest (0.16) at the upper end of that range."]}, "run_times": {"this_property": ["Our DFT code, r²SCAN single point with density of states (16 atoms, 243 k-points, 1,445-point k-mesh for the density of states): 51 s on 16 vCPUs (Intel Xeon)."]}}